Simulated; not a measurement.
{"formula": "CsTl", "space_group": "Fddd", "property": "electric field gradients and quadrupole couplings", "method": {"name": "r²SCAN", "program": "dft", "known_error": "In our tests on 74 crystals, 83 quadrupole couplings of various elements lay typically 10% from the measured ones, and within 25% four times in five, though small ones can be far off."}, "notes": ["The gradients are for atoms at rest. Vzz is the tensor's principal value of largest size. A coupling is the size of eQVzz/h, for the isotope's tabulated quadrupole moment Q (Stone, IAEA, INDC(NDS)-0833, 2021). A site's number counts its element's sites in the structure's order.", "Spin–orbit coupling is left out, which can move the gradients at and beside Tl. In our tests it moved some heavy elements' by next to nothing, and Bi's in Bi₂Se₃ by over half.", "We haven't compared a gradient at Tl1 and Tl2 with measurement, so the known error doesn't cover it."], "caution": "Some of these results are doubtful; see the notes after them.", "structure": {"origin_choice": 2, "cell": {"a": 9.43, "b": 15.169, "c": 32.697}, "sites": [["Cs", "16f", 0.125, 0.2538, 0.125], ["Cs", "16g", 0.125, 0.125, 0.2749], ["Cs", "16g", 0.125, 0.125, 0.466], ["Tl", "16f", 0.125, 0.5027, 0.125], ["Tl", "32h", 0.0596, 0.3719, 0.9283]], "relaxed_in": "r²SCAN", "starting_structure": "a calculated one from the Open Quantum Materials Database"}, "values": {"sites": {"Cs1": {"Vzz_1e21_V_per_m2": -7.87, "asymmetry": 0.96, "Vzz_axis": "along a", "isotope": "133Cs", "quadrupole_coupling_size_MHz": 0.653, "highest_NQR_line_MHz": 0.126}, "Cs2": {"Vzz_1e21_V_per_m2": 6.84, "asymmetry": 0.14, "isotope": "133Cs", "quadrupole_coupling_size_MHz": 0.567, "highest_NQR_line_MHz": 0.121}, "Cs3": {"Vzz_1e21_V_per_m2": 9.71, "asymmetry": 0.01, "Vzz_axis": "at 67° to its shortest bond (to Tl)", "isotope": "133Cs", "quadrupole_coupling_size_MHz": 0.806, "highest_NQR_line_MHz": 0.173}, "Tl1": {"Vzz_1e21_V_per_m2": 21.8, "asymmetry": 0.39}, "Tl2": {"Vzz_1e21_V_per_m2": -23.6, "asymmetry": 0.62}}}, "ground_state": {"method": "r²SCAN", "program": "dft", "energy_above_hull_meV_per_atom": 0, "magnetic_order": "none"}, "notes_on_the_results": {"notes": ["Where the asymmetry is near 1, Vzz's sign and axis say little.", "The remaining notes are on the crystal's structure and ground state.", "The ground state's band edges weren't searched for again with spin–orbit coupling, so its gap with that may be too wide.", "In r²SCAN, a gap as narrow as this crystal's is often half the real one, or less."]}, "run_times": {"this_property": ["r²SCAN single point with electric field gradients (24 atoms, 48 k-points): 17 s on 16 vCPUs (AMD EPYC)."]}}